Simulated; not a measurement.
{"formula": "LiBaCeCl6", "space_group": "P-31c", "property": "effective masses", "method": {"name": "r²SCAN+U without spin–orbit coupling or phonons, as the bare bands' conductivity masses, averaged over each edge's carriers at 300 K", "program": "The DFT code and BoltzTraP2 26.3.1"}, "notes": ["A carrier's mass is the harmonic mean over directions.", "The distance to the next band is the least at one k-point, among the states within 0.1 eV of the edge.", "A density-of-states mass is that of one band with both spins which would hold as many carriers.", "Spin–orbit coupling splits a degenerate valence top, and can make the holes' density-of-states mass lighter.", "The moments are held in their order, which a real crystal may have lost at 300 K. Another order, even of nearly the same energy, can halve or double a heavy mass.", "Values are capped at 50 mₑ. A heavier mass is only rough, and the interpolation's noise can make it far too light.", "These masses can depend strongly on the U, and with the same U two codes differed by a quarter in one of our tests. Real carriers in such a crystal may hop as small polarons, which are left out.", "The remaining notes are on the crystal's structure and ground state.", "In our tests on UO₂, CeO₂ and CeF₃, the gap in r²SCAN+U was about 1 to 3 eV too narrow (against the measured gaps in Chen and Kaltsoyannis, J. Phys. Chem. C 126, 11426, 2022; Lukens et al., Chemical Science, 2023; and Itoh et al., Journal of Luminescence, 2009).", "r²SCAN+U can choose the wrong magnetic order, or give one to a crystal that really has none."], "caution": "Some of these results are doubtful; see the notes after them.", "values": {"electron_mass_mₑ": "over 50", "electron_masses_by_direction_mₑ": {"in the ab plane": "over 50", "along c": "over 50"}, "electron_density_of_states_mass_mₑ": 31, "effective_density_of_conduction_states_at_300_K_per_cm3": 4.3e+21, "conduction_bottom_at": "M", "distance_to_the_next_conduction_band_of_its_spin_eV": 0.0, "distance_to_the_conduction_bottom_of_the_other_spin_eV": 0.84, "hole_mass_mₑ": "over 50", "hole_masses_by_direction_mₑ": {"in the ab plane": "over 50", "along c": "over 50"}, "hole_density_of_states_mass_mₑ": 27, "effective_density_of_valence_states_at_300_K_per_cm3": 3.5e+21, "valence_top_at": "M", "distance_to_the_next_valence_band_of_its_spin_eV": 0.0, "distance_to_the_valence_top_of_the_other_spin_eV": 2.19}, "structure": {"cell": {"a": 6.917, "c": 13.363}, "sites": [["Li", "2c", "1/3", "2/3", 0.25], ["Ba", "2b", 0, 0, 0], ["Ce", "2d", "2/3", "1/3", 0.25], ["Cl", "12i", 0.0173, 0.3694, 0.1361]], "relaxed_in": "r²SCAN+U (U = 1 eV on Ce)", "starting_structure": "a calculated one from the Alexandria database"}, "ground_state": {"method": "r²SCAN+U", "program": "dft", "energy_above_hull_meV_per_atom": 63, "magnetic_order": "ferromagnetic", "kind_of_order_is_decided_in_this_method": false}, "notes_on_the_results": {"notes": ["Electrons, whose edge lies at M: 480 mₑ in the ab plane and 260 along c, with a harmonic mean of 380. Their density-of-states mass, that of one band with both spins which would hold as many carriers as all their valleys do, is 31.1 mₑ. At the edge's own wavevector, the next band of its spin lies 0.02 eV higher. Among the states within 0.1 eV of the edge, that vertical distance falls to zero. The other spin's edge lies about 0.84 eV higher.", "Holes, whose edge lies at M: 27000 mₑ in the ab plane and 53000 along c, with a harmonic mean of 32000. Their density-of-states mass, that of one band with both spins which would hold as many carriers as all their valleys do, is 26.9 mₑ. Two bands of one spin meet at the edge, to within 5 meV. The other spin's edge lies about 2.19 eV lower.", "The gap of these bands, 2.16 eV, is well under HSE06's, 4.83, so their edges may be other states than the real ones, or have other shapes.", "The conduction band may be cerium's 4f, which r²SCAN misplaces.", "The interpolation failed our checks on a uniform k-mesh of 108 points, so these masses are from one of 324, with any finer points near the band edges.", "A check of the slopes at some points suggests that the interpolation makes the electrons about 8% too heavy.", "A check of the slopes at some points suggests that the interpolation makes the holes about 8% too heavy.", "The remaining notes are on the crystal's structure and ground state.", "The magnetic order is undecided, since the lowest states are too close to rank with confidence."], "on_the_method": {"known_error": "We have no test on magnets or on bands as narrow as its electrons' and holes', whose masses depend strongly on the functional and the U, and whose real carriers often hop as small polarons."}}, "run_times": {"this_property": ["r²SCAN+U single point with band energies, 8 runs (18 atoms, 75 k-points, spin-polarised): from 25 s (bands at 28 k-points) to 13 min (bands at 320 k-points) on 16 vCPUs (Intel Xeon), summing to 35 min.", "BoltzTraP2, band interpolation and Boltzmann transport, 2 runs (18 atoms, 8 bands): 3 s (17 irreducible k-points) and 3 s (44 irreducible k-points) on 4 vCPUs (AMD EPYC).", "Together these used 9.4 vCPU-hours."]}}